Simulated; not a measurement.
{"formula": "PrHo3S6", "space_group": "P2_1/m", "property": "Bader charges", "method": {"name": "r²SCAN, with Bader's analysis of the density", "program": "our DFT code", "known_error": "In our tests on ten compounds of lanthanides with 4f in the core, our DFT code's charge on the lanthanide was 0.03 to 0.08 e higher than VASP's, and no other element's differed by more."}, "notes": ["Sites are numbered by element in the order of the structure's list, and are given only where an element's atoms differ by 0.05 e or more.", "A Bader charge is not an oxidation state: in a salt it's usually smaller, and in an alloy it also counts how the atoms share the space.", "Our own script averages the atoms' charges, and gives any maximum of the density on a bond between two like atoms of a non-metal or metalloid to those atoms.", "The remaining notes are on the crystal's structure and ground state.", "Pr and Ho are calculated as trivalent, with their 4f electrons held in the core, so those moments and levels are left out. Their PAW files are pslibrary's, regenerated with an added f projector that was set by agreement with VASP.", "The gap in r²SCAN is typically 20 to 30% too narrow, by our tests."], "values": {"mean_charges_e": {"Pr": 1.98, "Ho": 1.98, "S": -1.32}, "charges_of_unlike_sites_e": {"S1": -1.31, "S2": -1.34, "S3": -1.29, "S4": -1.34, "S5": -1.29, "S6": -1.34}, "mean_basin_volumes_Å3": {"Pr": 19.4, "Ho": 15.3, "S": 28.4}}, "structure": {"cell": {"a": 11.043, "b": 3.979, "c": 11.321, "beta": 108.8}, "sites": [["Pr", "2e", 0.0497, 0.25, 0.1954], ["Ho", "2e", 0.1615, 0.25, 0.5871], ["Ho", "2e", 0.4421, 0.25, 0.3328], ["Ho", "2e", 0.6797, 0.25, 0.0019], ["S", "2e", 0.1195, 0.25, 0.9635], ["S", "2e", 0.3943, 0.25, 0.558], ["S", "2e", 0.4778, 0.25, 0.1115], ["S", "2e", 0.7332, 0.25, 0.7715], ["S", "2e", 0.8024, 0.25, 0.2514], ["S", "2e", 0.918, 0.25, 0.5928]], "relaxed_in": "r²SCAN", "starting_structure": "a calculated one from the Materials Project"}, "ground_state": {"method": "r²SCAN", "program": "our DFT code", "energy_above_hull_meV_per_atom": 0, "magnetic_order_without_4f_moments": "none"}, "run_times": {"this_property": ["Our DFT code, r²SCAN single point with Bader charges (20 atoms, 90 k-points): 16 s on 16 vCPUs (AMD EPYC)."]}}